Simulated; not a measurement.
{"formula": "NiC2N4H2", "space_group": "Pnnm", "property": "electric field gradients and quadrupole couplings", "method": {"name": "r²SCAN", "program": "our DFT code", "known_error": "In our tests on 74 crystals, none a known magnet or with a U, 83 quadrupole couplings lay typically 10% from the measured ones, but small ones can be far off, and in four salts with nearly degenerate d orbitals Fe's Mössbauer splittings were mostly 1.6 to 3 times too large."}, "notes": ["The gradients are for atoms at rest. Vzz is the tensor's principal value of largest size. A coupling is the size of eQVzz/h, for the isotope's tabulated quadrupole moment Q (Stone, IAEA, INDC(NDS)-0833, 2021). A site's number counts its element's sites in the structure's order.", "The gradient at Ni is less sure than the known error says. In our repeats of gradients over 0.3 × 10²¹ V/m² that passed our other checks, our DFT code's and VASP's sizes differed by over a quarter at 17 of 48 sites of Ni and 12 of 44 of Ir, against 4% of all others.", "The gradients are those of the magnetic state, whose order, uneven filling of the orbitals or slight distortion can give a site a gradient or an asymmetry that the structure's symmetry forbids. Where it makes a site's atoms differ, the largest is given. An NQR line leaves out the hyperfine field of that order, which would split it.", "Our tests had no ²H, and no ¹⁴N in a molecule. Where water or a CH₃, NH₃ or NH₄ group turns, a measured coupling is an average, and can be far smaller.", "The remaining notes are on the crystal's structure and ground state.", "r²SCAN can choose the wrong magnetic order, or give one to a crystal that really has none."], "caution": "The crystal's structure or ground state is in some doubt; see the notes after the results.", "structure": {"cell": {"a": 6.504, "b": 8.609, "c": 3.238}, "sites": [["Ni", "2a", 0, 0, 0], ["C", "4g", 0.174, 0.3418, 0], ["N", "4g", 0.0847, 0.224, 0], ["N", "4g", 0.2844, 0.4675, 0], ["H", "4g", 0.1971, 0.5656, 0]], "relaxed_in": "r²SCAN", "starting_structure": "a measured one from the Crystallography Open Database"}, "values": {"sites": {"Ni": {"Vzz_1e21_V_per_m2": -2.37, "asymmetry": 0.42, "isotope": "61Ni", "quadrupole_coupling_size_MHz": 9.27, "highest_NQR_line_MHz": 4.77}, "C": {"Vzz_1e21_V_per_m2": -3.26, "asymmetry": 0.21}, "N1": {"Vzz_1e21_V_per_m2": 2.95, "asymmetry": 0.41, "Vzz_axis": "at 86° to its shortest bond (to C)", "isotope": "14N", "quadrupole_coupling_size_MHz": 1.46, "highest_NQR_line_MHz": 1.24}, "N2": {"Vzz_1e21_V_per_m2": 5.83, "asymmetry": 0.77, "Vzz_axis": "at 45° to the line to its nearest atom, an H", "isotope": "14N", "quadrupole_coupling_size_MHz": 2.88, "highest_NQR_line_MHz": 2.72}, "H": {"Vzz_1e21_V_per_m2": 3.54, "asymmetry": 0.09, "isotope": "2H", "quadrupole_coupling_size_MHz": 0.245, "highest_NQR_line_MHz": 0.189}}}, "ground_state": {"method": "r²SCAN", "program": "our DFT code", "energy_above_hull_meV_per_atom": 148, "magnetic_order": "ferromagnetic"}, "notes_on_the_results": {"notes": ["By Löwdin's projections, N1's p orbital along the axis of Vzz holds 1.24 electrons, and the two across it 1.38 each on average; N2's p orbital along the axis of Vzz holds 1.20 electrons, and the two across it 1.54 each on average. These counts move charge from anions to cations, so they compare only between sites with like neighbours, and to about 0.03 electron. In our tests such counts followed large changes of a gradient, but not always those of about 10%.", "The remaining notes are on the crystal's structure and ground state.", "Without a U, the gap in r²SCAN of a compound with moments on an open d shell can be several times too narrow."]}, "run_times": {"this_property": ["Our DFT code, r²SCAN single point with electric field gradients (18 atoms, 256 k-points, spin-polarised): 20 s on 16 vCPUs (AMD EPYC).", "Our DFT code, r²SCAN single point (18 atoms, 256 k-points, spin-polarised): 16 s on 16 vCPUs (AMD EPYC).", "Together these used 9.6 vCPU-minutes."]}}